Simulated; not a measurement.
{"formula": "Mn2Ga2S5", "space_group": "P-3m1", "property": "magnetic ordering temperature, exchange couplings and magnons", "method": {"name": "r²SCAN linear response, with a classical Monte Carlo", "program": "The DFT code and UppASD 6.0.2"}, "notes": ["The spins are turned slightly, with all the electrons free to relax, and the energy is mapped on E = −Σ J e·e over pairs of unit vectors, so a positive J favours parallel spins.", "The magnons are from linear spin-wave theory without anisotropy.", "The Curie–Weiss temperature is much rougher than an ordering temperature, and can have the wrong sign where couplings compete.", "A coupling's neighbours are the number of such pairs that an atom of its first site has, on average.", "With the same couplings, quantum spins S would have mean-field and Curie–Weiss temperatures (S + 1)/S times as large as these classical ones.", "The remaining notes are on the crystal's structure and ground state.", "Without a U, the gap in r²SCAN+rVV10 of a compound with moments on an open d shell can be several times too narrow.", "r²SCAN+rVV10 can choose the wrong magnetic order, or give one to a crystal that really has none."], "caution": "Some of these results are doubtful; see the notes after them.", "values": {"neel_temperature_K": 51, "mean_field_temperature_K": 138, "curie_weiss_temperature_K": -291, "model_keeps_the_order": true, "magnon_bandwidth_meV": 17, "fastest_magnon_speed_km_per_s": 7.5, "slowest_magnon_speed_km_per_s": 0.17, "mean_spins_with_what_they_induce_μB": {"Mn": 4.89}, "chief_couplings": [{"pair": "Mn–Mn", "distance_Å": 3.67, "neighbours": 9, "spins": "56% opposed", "J_meV": {"from": -4.1, "to": -2.3}}, {"pair": "Mn–Mn", "distance_Å": 5.19, "neighbours": 3, "spins": "opposed", "J_meV": -13.5}, {"pair": "Mn–Mn", "distance_Å": 6.36, "neighbours": 6, "spins": "67% opposed", "J_meV": -0.3}, {"pair": "Mn–Mn", "distance_Å": 6.36, "neighbours": 2, "spins": "opposed", "J_meV": -0.19}, {"pair": "Mn–Mn", "distance_Å": 6.36, "neighbours": 4, "spins": "parallel", "J_meV": -0.03}, {"pair": "Mn–Mn", "distance_Å": 7.34, "neighbours": 6, "spins": "parallel", "J_meV": -1.0}, {"pair": "Mn–Mn", "distance_Å": 8.21, "neighbours": 6, "spins": "33% opposed", "J_meV": -0.38}]}, "structure": {"cell": {"a": 3.671, "c": 15.216}, "sites": [["Mn", "2d", "1/3", "2/3", 0.0985], ["Ga", "2d", "1/3", "2/3", 0.6698], ["S", "1a", 0, 0, 0], ["S", "2d", "1/3", "2/3", 0.3958], ["S", "2d", "1/3", "2/3", 0.8136]], "relaxed_in": "r²SCAN+rVV10", "starting_structure": "a calculated one from the Materials Project"}, "ground_state": {"method": "r²SCAN+rVV10", "program": "dft", "energy_above_hull_meV_per_atom": 14, "magnetic_order": "antiferromagnetic"}, "notes_on_the_results": {"notes": ["In this calculation it is an insulator.", "All of one atom's couplings add up to: Mn +37.0 meV. In such a sum each counts as positive where it favours this order. The model fades them out between 7 and 14 Å, and each sum is of the faded ones, though the chief couplings are given whole. Pairs that the crystal's symmetry relates have different couplings in this order, which no Heisenberg model on a rigid lattice would give. One cause may be that the order strains the cell, so that the pairs' lengths differ from those listed by up to 0.05 Å. The couplings are therefore averaged for all but the magnons, and then add up to: Mn +35.7 meV. In the model, parallel spins lie 56 meV per spin above this order, with the structure held.", "In the model this order is stable against every small turn, so no spiral, canting or other order lies lower.", "In one direction its order has next to no stiffness, since its layers or chains are hardly coupled or since couplings cancel, and a lone layer or chain of such spins never quite orders. So the Monte Carlo's figure is only an estimate: the temperature at which the order spreads across the finite sample that was simulated, or across one of its layers. Whether and where the real crystal orders would depend on its anisotropy and on quantum fluctuations, which are left out. Couplings that oppose this order cancel 36% of those that favour it. The Monte Carlo's figure is sensitive to errors in that share.", "The response is on a k-mesh of 100 points, with a smearing of 0.05 eV.", "For Cr, Mn, Fe and Ni, r²SCAN's couplings are usually too strong (judging by Alaei et al., arXiv:2504.15764). Classical spins order too low, which partly hides that in the temperature.", "The remaining notes are on the crystal's structure and ground state.", "In its magnetic order, a distortion shifts atoms by up to 0.03 Å, which is averaged out in the structure that is given."]}, "run_times": {"this_property": ["r²SCAN single point (18 atoms, 60 k-points, spin-polarised, light settings): 8 s on 16 vCPUs (AMD EPYC).", "r²SCAN single point with exchange couplings (18 atoms, 100 k-points, spin-polarised): 2.1 min on 16 vCPUs (Intel Xeon).", "UppASD, classical Heisenberg Monte Carlo temperature scan with the model's ground state and spin waves (4 spins and 228 couplings per cell, supercells of some thousands of spins): 3.4 min on 2 vCPUs (AMD EPYC).", "Together these used 43 vCPU-minutes."]}}